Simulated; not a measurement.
{"formula": "Cu4GaP10", "space_group": "R3m", "property": "optical response and colour of a metal", "method": {"name": "r²SCAN", "program": "dft", "known_error": "In our tests on 21 metals, its reflectance near 633 nm missed the measured one by 4 percentage points in the median, but by 19 to 28 in copper, TiN and AuAl₂, and in an earlier test by 38 in VN."}, "notes": ["The spectrum is that of independent particles, without local fields or spin–orbit coupling. The free electrons' damping isn't calculated, but taken as 0.1 eV. The transitions between bands are smeared by 0.1 eV, and their lifetimes, which would smooth peaks and dips, are left out.", "A reflectance is a flat surface's at normal incidence, and the colour is that of its mirror reflection in daylight. They and ε are means over polarisations. The film is free-standing and has that mean ε, and the sunlight is AM1.5G. The sphere is far smaller than the wavelength, and a value for a range is a mean over photon energy.", "r²SCAN puts the filled d bands of Cu too high, so any transitions from them begin too low, in a true metal by some tenths of an eV.", "The lowest plasmon is taken as the first energy at which ε₁ rises through zero with an ε₂ under 2, or under 5 if that zero is sharp."], "values": {"unscreened_plasma_energy_of_free_electrons_eV": 2.31, "least_unscreened_plasma_energy_over_polarisations_eV": 2.08, "polarisation_of_plasmon_and_onset": "across c", "lowest_plasmon_eV": null, "interband_onset_eV": null, "reflectance_percent": {"450 nm": 41, "550 nm": 40, "633 nm": 39, "650 nm": 38}, "permittivity_at_633_nm": {"ε1": 17, "ε2": 6.3}, "interband_ε2": {"0.5 eV": 15, "0.75 eV": 5.6, "1 eV": 3.0, "1.25 eV": 2.0, "1.5 eV": 2.1, "2 eV": 7.1, "3 eV": 12, "5 eV": 13}, "colour_CIELAB": {"L*": 69, "a*": 1, "b*": -1, "C*": 1}, "sunlight_absorbed_by_an_opaque_piece_percent": 63, "daylight_through_a_10_nm_film_percent": 35, "width_of_hyperbolic_range_eV": 0.0, "absorption_of_a_small_sphere_in_water_um2_per_um3": {"400 to 700 nm": 5.8, "700 to 1350 nm": 2.6}, "mean_interband_ε2_from_800_to_2500_nm": 4.4}, "structure": {"cell": {"a": 7.061, "c": 17.557}, "sites": [["Cu", "3a", 0, 0, 0], ["Cu", "9b", 0.1301, 0.8699, 0.4659], ["Ga", "3a", 0, 0, 0.5858], ["P", "3a", 0, 0, 0.1257], ["P", "9b", 0.1654, 0.8346, 0.3346], ["P", "9b", 0.1639, 0.8361, 0.8313], ["P", "9b", 0.1684, 0.8316, 0.9551]], "relaxed_in": "r²SCAN", "starting_structure": "a calculated one, made by putting other elements into a structure from the Materials Project or the Crystallography Open Database and relaxing it with the learned potential PET-OMat"}, "ground_state": {"method": "r²SCAN", "program": "dft", "energy_above_hull_meV_per_atom": 64, "magnetic_order": "none"}, "notes_on_the_results": {"notes": ["The free electrons' plasma energy is 2.31 eV (2.4 across c and 2.1 along c). The plasmon is given for light polarised across c, where the crystal conducts best. That polarisation's ε₁ first rises through zero at 0.87 eV, but with an ε₂ of 5.4 that is too damped to count as a plasmon. That polarisation has no plasmon up to 19 eV.", "Up to 8 eV, the mean ε₂ of the transitions between bands has a local peak of 20 at 3.6 eV. For light polarised across c, the ε₂ of the transitions between bands is already over 1 at 0.3 eV, the lowest energy that is looked at, so no onset is given.", "At 633 nm, depending on the polarisation, it reflects 36% across c and 44% along c, a contrast of 8 points.", "Between 0.5 and 5 eV, a small sphere of it in water absorbs with its most prominent peak at 0.82 eV, where its cross-section for each volume is 10 μm² per μm³ and ε is −2.0 + 6.3i for the polarisation that absorbs most. By 5 eV that cross-section has risen further, to 40. The sphere's plasmon needs ε₁ near −3.5 and a small ε₂.", "From 4.41 eV to 4.76 eV, ε₁ is negative for one polarisation and positive for another, and that is the widest of several such stretches. But to count as hyperbolic it has to be larger in size than ε₂ in both, and no such range is 0.05 eV wide. Within that stretch it comes nearest at 4.64 eV, where ε is −0.66 + 14i across c and 0.72 + 14i along c."]}, "run_times": {"this_property": ["r²SCAN single point with independent-particle optics (15 atoms, 6×6×6 k-mesh, 145 bands, k·p interpolation between the k-points): 95 s on 4 vCPUs (AMD EPYC)."]}}